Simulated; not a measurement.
{"formula": "BeSnP2", "space_group": "I-42d", "property": "Seebeck coefficient against doping and temperature", "of": {"carriers": "holes"}, "method": {"name": "Boltzmann equation at a constant relaxation time, on r²SCAN's bands with spin–orbit coupling", "program": "The DFT code and BoltzTraP2 26.3.1"}, "notes": ["BoltzTraP2 interpolated the bands from 287 k-points that symmetry leaves distinct, and misses further points near the edges by about 1 meV.", "Each mass is that of one parabolic band with as many holes and the same conductivity or Seebeck coefficient.", "The values without an axis are for grains of all orientations side by side.", "While one sign of carrier conducts, the coefficient depends on how the relaxation time changes with energy, and not on its length. The second set of values has scattering in proportion to the density of states, which in doped crystals missed measurements by more, nearly always falling short, and sometimes had the wrong sign.", "Doping only moves the Fermi level in the static crystal's bands, which is crude at 10²¹ per cm³. Phonon drag and polarons are left out, and whether the crystal can be so doped or so heated isn't calculated.", "The remaining notes are on the crystal's structure and ground state.", "The gap in r²SCAN is typically 20 to 30% too narrow, by our tests."], "caution": "Some of these results are doubtful; see the notes after them.", "structure": {"cell": {"a": 5.408, "c": 10.874}, "sites": [["Be", "4a", 0, 0, 0], ["Sn", "4b", 0, 0, 0.5], ["P", "8d", 0.1986, 0.25, 0.125]], "relaxed_in": "r²SCAN", "starting_structure": "a calculated one from the Materials Project"}, "values": {"net_doping_per_cm3": [1e+18, 1e+19, 1e+20, 1e+21], "seebeck_coefficient_microvolt_per_K": {"300 K": [462, 275, 126, 41], "600 K": [590, 394, 213, 78], "900 K": [653, 461, 271, 111]}, "seebeck_coefficient_with_scattering_by_density_of_states_microvolt_per_K": {"300 K": [338, 168, 64, 23], "600 K": [483, 291, 134, 45], "900 K": [557, 368, 190, 67]}, "seebeck_coefficient_by_axis_microvolt_per_K": {"a": {"300 K": [463, 276, 124, 40], "600 K": [589, 393, 211, 78], "900 K": [649, 459, 269, 111]}, "c": {"300 K": [459, 273, 128, 41], "600 K": [594, 398, 218, 79], "900 K": [661, 465, 274, 112]}}, "conductivity_over_relaxation_time_1e18_per_ohm_m_s": {"300 K": [0.067, 0.66, 6.3, 58], "600 K": [0.063, 0.62, 6.1, 57], "900 K": [0.061, 0.6, 6.0, 56]}, "conductivity_over_relaxation_time_by_axis_1e18_per_ohm_m_s": {"a": {"300 K": [0.07, 0.69, 6.6, 59], "600 K": [0.065, 0.65, 6.3, 58], "900 K": [0.062, 0.62, 6.1, 57]}, "c": {"300 K": [0.062, 0.61, 5.7, 57], "600 K": [0.058, 0.58, 5.7, 56], "900 K": [0.057, 0.57, 5.6, 55]}}, "undoped_seebeck_coefficient_microvolt_per_K": {"600 K": -59, "900 K": -4}, "undoped_seebeck_coefficient_with_scattering_by_density_of_states_microvolt_per_K": {"600 K": -112, "900 K": -97}, "undoped_seebeck_coefficient_by_axis_microvolt_per_K": {"a": {"600 K": -240, "900 K": -137}, "c": {"600 K": 786, "900 K": 569}}, "undoped_conductivity_over_relaxation_time_1e18_per_ohm_m_s": {"600 K": 7.4e-05, "900 K": 0.0068}, "undoped_conductivity_over_relaxation_time_by_axis_1e18_per_ohm_m_s": {"a": {"600 K": 9.1e-05, "900 K": 0.0083}, "c": {"600 K": 3.9e-05, "900 K": 0.0038}}, "undoped_carriers_of_each_sign_per_cm3": {"600 K": 560000000000000.0, "900 K": 5.5e+16}, "fermi_level_below_the_valence_band_top_eV": {"300 K": [-0.06, 0.01, 0.1, 0.33], "600 K": [-0.19, -0.07, 0.07, 0.32], "900 K": [-0.36, -0.18, 0.01, 0.3]}, "conductivity_mass_in_electron_masses": {"300 K": [0.42, 0.42, 0.45, 0.48], "600 K": [0.45, 0.45, 0.46, 0.49], "900 K": [0.47, 0.47, 0.47, 0.5]}, "seebeck_mass_in_electron_masses": {"300 K": [0.78, 0.83, 1.0, 1.4], "600 K": [1.1, 1.1, 1.2, 1.4], "900 K": [1.2, 1.2, 1.2, 1.4]}, "highest_power_factor_over_relaxation_time_1e10_W_per_m_K2_s": {"300 K": 12, "600 K": 38, "900 K": 70}, "doping_at_that_power_factor_per_cm3": {"300 K": 4e+20, "600 K": 5e+20, "900 K": 8e+20}, "seebeck_coefficient_at_that_power_factor_microvolt_per_K": {"300 K": 71, "600 K": 111, "900 K": 127}, "with_a_coefficient_of_at_least_100_microvolt_per_K": {"highest_power_factor_over_relaxation_time_1e10_W_per_m_K2_s": {"300 K": 11}, "doping_at_that_power_factor_per_cm3": {"300 K": 2e+20}, "seebeck_coefficient_at_that_power_factor_microvolt_per_K": {"300 K": 101}}, "gap_of_these_bands_eV": 1.17}, "ground_state": {"method": "r²SCAN", "program": "dft", "energy_above_hull_meV_per_atom": 5, "magnetic_order": "none"}, "notes_on_the_results": {"notes": ["The bands have a gap of 1.17 eV, against a gap of 1.21 eV without spin–orbit coupling.", "Within 0.3 eV of their top, the valence bands have maxima at Γ (one valley), at Γ (one valley, 0.05 eV lower) and at Γ (one valley, 0.17 eV lower).", "The undoped values hang on the gap, and the coefficient above all on the assumption that electrons and holes have the same relaxation time. At 600 and 900 K they hold only for a perfect crystal, since a real one's defects can outnumber so few carriers. At 600 K the coefficient can be tens of μV/K off, since the sums count no state over 18 kT from the Fermi level. At 300 K the gap is too wide for the sums to give them.", "The highest power factor is sought among the dopings of 10¹⁷ to 10²¹ per cm³ that give the coefficient the carriers' own sign, and leave the Fermi level within 0.5 eV of the gap. At 300 K its coefficient is under 100 μV/K in size, so the carriers' own conduction of heat would leave a poor thermoelectric."], "on_the_method": {"known_error": "In our only tests with gaps over 1 eV in r²SCAN, on three oxides and TiCoSb, whose gaps reach 2.2 eV, it fell short of all 14 measured coefficients, typically by a third."}}, "run_times": {"this_property": ["r²SCAN+SOC single point with band energies, 4 runs (8 atoms, 75 k-points): from 7 s (bands at 21 k-points) to 21 s (bands at 157 k-points) on 16 vCPUs (AMD EPYC), summing to 52 s.", "BoltzTraP2, band interpolation and Boltzmann transport (8 atoms, 16 bands, 287 irreducible k-points): 14 s on 4 vCPUs (AMD EPYC).", "BoltzTraP2, band interpolation and search for valleys (8 atoms, 16 bands, 287 irreducible k-points): 23 s on 4 vCPUs (AMD EPYC).", "Together these used 16 vCPU-minutes."]}}